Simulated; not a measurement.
{"subject": "A step of wet etching: the Si–N bond of Si(NH₂)₂(OH)–NHSiH₃, attacked in water by H₂PO₄⁻, with 3 further water molecules", "context": "The cluster is a free molecule that stands for one site of silicon nitride, with no lattice to hold it. The etchant is met in hot phosphoric acid. Clusters and etchants are crossed systematically, so this needn't be a workable etch, and one step's rate isn't a film's etch rate.", "cluster_smiles": "N[Si:1](N)(O)[NH:2][SiH3]", "etchant_smiles": "[O-:3]P(O)(O)=O", "numbered_atoms": "1 is the centre, 2 leaves it, and 3 or an atom like it attacks. Protons on N, O, S and halogens are free to move, so the names are of the starting forms.", "total_charge": -1, "method": {"search": "A learned potential (OrbMol-v2), with a correction for the solvent that we fitted to DFT, searched at random for the complexes, intermediates and saddles, with protons passing directly or by way of the other molecules. It kept only paths on which the named etchant breaks the named bond, though a water may bind the centre too, and which leave the cluster's other bonds whole. So an attack by another of the molecules, on another bond or on a capping group may be faster. Most of that search ran on a quicker network that we taught to copy the potential, which then refined the lowest. All structures are closed shells, so no path by way of radicals, or of the solid's own electrons and holes, was searched.", "structures_and_vibrations": "B3LYP-D4 in PySCF, in a C-PCM continuum of water with SMD's radii (but at least 2 Å for metals), then converged the lowest candidates, followed each saddle downhill to both its ends by relaxations in short steps, and gave the vibrations, by differences of its forces. Its basis is def2-SVP on H to F, and def2-TZVP on heavier atoms without the main groups' f functions, with diffuse functions on N, chalcogens and halogens. Every structure, vibration and energy here is from DFT or beyond. ", "energies": "Final energies are single points by PySCF, in the def2-TZVPD basis with density fitting, in SMD's continuum of water at 25 °C, with SMD18's radii for Br and I and at least 2 Å for each metal. Elements past Kr have def2's scalar-relativistic core potentials, and there is no other relativity, no spin–orbit coupling and no counterpoise correction. The second continuum is C-PCM, with 1.2 times the van der Waals radii (1.32 Å for H, and at least 2.4 Å for metals) and no surface tensions. The values in a vacuum are on the same structures. There most ions with two or more negative charges don't bind their last electrons, which only the basis holds in. CCSD(T) is a composite estimate of its basis limit in a vacuum, with ωB97M-V's solvation energy added: Hartree–Fock in quadruple zeta, MP2's correlation extrapolated from triple and quadruple zeta (both by PySCF), and Psi4's DLPNO-CCSD(T) less its local MP2 in triple zeta, with its normal cut-offs, but for a tight one on pairs and looser ones on triples. The bases are jun-cc-pV(n+d)Z for H, B to F and Al to Cl, cc-pwCVnZ for the d block, and aug-cc-pwCVnZ less its highest diffuse shell for the heavier p block, with core potentials from Cu on. The d block's outer cores and the heavier p block's d shells are correlated, and other cores are frozen. On 14 small reactions of ours, the local approximation was 0.014 eV (0.6% of their mean size) from canonical CCSD(T) on average, and at most 0.04 eV (3%), and bound every complex a little too weakly.", "charges_and_bond_orders": "Charges, Wiberg's bond orders (both in intrinsic atomic orbitals) and frontier levels are ωB97M-V's in SMD. Atoms are numbered by their lines in that point's own structure, and angles are in degrees.", "free_energies": "A free energy adds to each method's energy the zero-point and thermal terms of a rigid rotor and harmonic oscillator, with Grimme's free-rotor entropy for soft modes, at 1 mol/L. Each state is the lowest arrangement that was found for it, with no symmetry number or entropy of conformers, so values are for one bond. Changes of conformer and of hydrogen bonds, the moves of protons away from an intermediate's centre or within the reactants' and products' complexes, and a metal's uptake of water are all taken to be fast.", "barriers_and_rates": "The barrier is the largest rise in free energy along the path, from the separate reactants, their complex, or any intermediate that is reached before that rise's top. B3LYP-D4, with estimated thermal terms, judges which minima off the path are so reached. But where such a minimum seemed deep enough to raise the barrier, and its way in lay within about 30 kJ/mol of that top, ωB97M-V at 25 °C settles it for all methods. Every method's barrier is along the path that is lowest by ωB97M-V, which needn't be its own lowest. Rates are Eyring's, with no tunnelling or recrossing. The continuum is that of pure water at 25 °C at every temperature, which is a rough stand-in for a hot or concentrated bath, and its own entropy is counted in the energy. Bringing molecules together costs a gas's entropy here, so a barrier from the separate reactants probably grows too fast with temperature, by roughly 15 kJ/mol in 100 K, and these rates give no reliable activation energy."}, "known_errors": "These calculations missed their check against measurements, in every method. On 31 measured rates of molecules in water, ωB97M-V's barriers are 13 kJ/mol (17%) off on average, which is over a hundredfold in rate. It orders 49 of 53 clearly different pairs of molecules' rates rightly, but its differences are about as far off as the measured ones are large. Against 19 etch rates of Si, Ge and their compounds, each taken as one site's barrier, it's 27 kJ/mol (30%) off, and orders only 16 of 21 clear pairs rightly, so it doesn't predict selectivities. Its 22 activation energies are 30 kJ/mol (51%) too low on average. No molecule tested an oxidation, fluoride's attack on Si, or any bond of Si or Ge but Si–O, and nothing tested HfO₂, ZrO₂, a low-k film or any III–V compound but AlN. For Si–N bonds, ωB97M-V's barriers are 38 kJ/mol (40%) too low on average against six etch rates of silicon nitride, and they wrongly make it faster than silica in dilute HF. In our own tests, three new searches in place of the one, with an earlier and less thorough way of following them up, moved 102 barriers by 4 kJ/mol (6%) on average, 13 of them by over 10, and by at most 26. Converging and vibrating the structures again in a triple-zeta basis on every atom moved 21 smaller cases' barriers by 1.2 kJ/mol (1.4%) on average, and by at most 4. The forces leave out the grid's response. Adding it, on a finer grid, moved 34 structures' free energies by 0.3 kJ/mol on average (0.4% of a typical barrier), and by at most 3.", "separate_reactants": {"about": "The zero of every level is the cluster alone at 1 mol/L, and the etchant together with its waters at 1 mol/L, each in the continuum.", "cluster": {"centre": "Si2", "centre's_charge": 1.8, "centre's_neighbours": [{"atoms": "Si2–N5", "group": "NH(Si), which leaves", "length_ang": 1.723, "bond_order": 0.75, "charge": -1.21, "hydrogen_bonds_accepted": 0}, {"atoms": "Si2–N1", "group": "NH₂", "length_ang": 1.705, "bond_order": 0.84, "charge": -1.05, "hydrogen_bonds_accepted": 0, "angle_from_the_leaving_atom": 107}, {"atoms": "Si2–N3", "group": "NH₂", "length_ang": 1.713, "bond_order": 0.81, "charge": -1.06, "hydrogen_bonds_accepted": 0, "angle_from_the_leaving_atom": 121}, {"atoms": "Si2–O4", "group": "OH", "length_ang": 1.667, "bond_order": 0.7, "charge": -0.92, "hydrogen_bonds_accepted": 0, "angle_from_the_leaving_atom": 100}], "highest_filled_eV": -9.376, "lowest_empty_eV": 0.776}, "etchant_with_its_waters": {"molecules": "H₂PO₄⁻ + 3 H₂O", "highest_filled_eV": -10.132}}, "mechanism": "associative: the centre takes a new group, and the bond breaks afterwards", "lowest_path_found": [{"point": "the reactants' complex", "molecules": "Si₂H₁₀N₃O⁺ + HPO₄²⁻ + 3 H₂O", "free_energy_at_25_C_kJ_per_mol": {"ωB97M-V": 9.1, "PBE0-D3(BJ)": -1.7, "r²SCAN-D4": -3.9, "LC-ωPBE-D3(BJ)": 3.1, "ωB97M-V in C-PCM": 18.2}, "energy_without_thermal_terms_by_ωB97M-V_kJ_per_mol": -58.2, "centre": "Si2", "centre's_charge": 1.82, "centre's_neighbours": [{"atoms": "Si2–N5", "group": "NH(Si), which leaves", "length_ang": 1.698, "bond_order": 0.81, "charge": -1.21, "hydrogen_bonds_accepted": 0}, {"atoms": "Si2–N1", "group": "NH₂", "length_ang": 1.687, "bond_order": 0.87, "charge": -1.04, "hydrogen_bonds_accepted": 0, "angle_from_the_leaving_atom": 109}, {"atoms": "Si2–N3", "group": "NH₃", "length_ang": 1.835, "bond_order": 0.55, "charge": -0.81, "hydrogen_bonds_accepted": 0, "angle_from_the_leaving_atom": 105}, {"atoms": "Si2–O4", "group": "OH", "length_ang": 1.624, "bond_order": 0.81, "charge": -0.93, "hydrogen_bonds_accepted": 1, "angle_from_the_leaving_atom": 117}]}, {"point": "saddle 1", "what": "Between the two ends of its descents, Si2–O11 forms and H19 moves from O9 to O4.", "unstable_mode_per_cm": "50i", "that_mode_mostly_changes": ["Si2–O11"], "free_energy_at_25_C_kJ_per_mol": {"ωB97M-V": 40.2, "PBE0-D3(BJ)": 34.1, "r²SCAN-D4": 29.4, "LC-ωPBE-D3(BJ)": 34.6, "ωB97M-V in C-PCM": 49.9}, "energy_without_thermal_terms_by_ωB97M-V_kJ_per_mol": -25.4, "centre": "Si2", "centre's_charge": 1.77, "centre's_neighbours": [{"atoms": "Si2–N5", "group": "NH(Si), which leaves", "length_ang": 1.715, "bond_order": 0.78, "charge": -1.19, "hydrogen_bonds_accepted": 0}, {"atoms": "Si2–N1", "group": "NH₃", "length_ang": 1.897, "bond_order": 0.49, "charge": -0.77, "hydrogen_bonds_accepted": 0, "angle_from_the_leaving_atom": 100}, {"atoms": "Si2–N3", "group": "NH₂", "length_ang": 1.74, "bond_order": 0.74, "charge": -1.01, "hydrogen_bonds_accepted": 1, "angle_from_the_leaving_atom": 116}, {"atoms": "Si2–O4", "group": "O", "length_ang": 1.584, "bond_order": 0.98, "charge": -1.05, "hydrogen_bonds_accepted": 2, "angle_from_the_leaving_atom": 118}, {"atoms": "Si2–O11", "group": "O(P)", "length_ang": 2.687, "bond_order": 0.09, "charge": -1.03, "hydrogen_bonds_accepted": 1, "angle_from_the_leaving_atom": 79}], "other_changing_bonds": [{"atoms": "O4–H19", "length_ang": 1.441, "bond_order": 0.23}, {"atoms": "O9–H19", "length_ang": 1.054, "bond_order": 0.6}]}, {"point": "intermediate 1", "what": "an adduct", "molecules": "Si₂H₁₁PN₃O₅⁻ + 3 H₂O", "free_energy_at_25_C_kJ_per_mol": {"ωB97M-V": -26.5, "PBE0-D3(BJ)": -30.7, "r²SCAN-D4": -34.2, "LC-ωPBE-D3(BJ)": -32.3, "ωB97M-V in C-PCM": -20.2}, "energy_without_thermal_terms_by_ωB97M-V_kJ_per_mol": -105.5, "centre": "Si2", "centre's_charge": 1.76, "centre's_neighbours": [{"atoms": "Si2–N5", "group": "NH(Si), which leaves", "length_ang": 1.735, "bond_order": 0.75, "charge": -1.18, "hydrogen_bonds_accepted": 0}, {"atoms": "Si2–N1", "group": "NH₃", "length_ang": 2.027, "bond_order": 0.39, "charge": -0.77, "hydrogen_bonds_accepted": 0, "angle_from_the_leaving_atom": 89}, {"atoms": "Si2–N3", "group": "NH₂", "length_ang": 1.756, "bond_order": 0.72, "charge": -1.0, "hydrogen_bonds_accepted": 1, "angle_from_the_leaving_atom": 122}, {"atoms": "Si2–O4", "group": "OH", "length_ang": 1.673, "bond_order": 0.72, "charge": -0.94, "hydrogen_bonds_accepted": 0, "angle_from_the_leaving_atom": 120}, {"atoms": "Si2–O11", "group": "O(P)", "length_ang": 1.776, "bond_order": 0.52, "charge": -0.99, "hydrogen_bonds_accepted": 0, "angle_from_the_leaving_atom": 91}]}, {"point": "saddle 2", "what": "Between the two ends of its descents, H30 moves from O9 to N5.", "unstable_mode_per_cm": "874i", "that_mode_mostly_changes": ["N5–H30", "O9–H30"], "free_energy_at_25_C_kJ_per_mol": {"ωB97M-V": 0.0, "PBE0-D3(BJ)": -11.1, "r²SCAN-D4": -15.4, "LC-ωPBE-D3(BJ)": -12.1, "ωB97M-V in C-PCM": 8.3}, "energy_without_thermal_terms_by_ωB97M-V_kJ_per_mol": -64.7, "centre": "Si2", "centre's_charge": 1.77, "centre's_neighbours": [{"atoms": "Si2–N5", "group": "NH(Si), which leaves", "length_ang": 1.872, "bond_order": 0.54, "charge": -1.08, "hydrogen_bonds_accepted": 1}, {"atoms": "Si2–N1", "group": "NH₂", "length_ang": 1.73, "bond_order": 0.79, "charge": -1.01, "hydrogen_bonds_accepted": 1, "angle_from_the_leaving_atom": 94}, {"atoms": "Si2–N3", "group": "NH₃", "length_ang": 1.994, "bond_order": 0.43, "charge": -0.77, "hydrogen_bonds_accepted": 0, "angle_from_the_leaving_atom": 177}, {"atoms": "Si2–O4", "group": "OH", "length_ang": 1.674, "bond_order": 0.7, "charge": -0.89, "hydrogen_bonds_accepted": 0, "angle_from_the_leaving_atom": 89}, {"atoms": "Si2–O10", "group": "O(P)", "length_ang": 1.687, "bond_order": 0.64, "charge": -1.0, "hydrogen_bonds_accepted": 0, "angle_from_the_leaving_atom": 93}], "other_changing_bonds": [{"atoms": "N5–H30", "length_ang": 1.349, "bond_order": 0.37}, {"atoms": "O9–H30", "length_ang": 1.166, "bond_order": 0.47}]}, {"point": "intermediate 2", "what": "an adduct", "molecules": "Si₂H₁₁PN₃O₅⁻ + 3 H₂O", "free_energy_at_25_C_kJ_per_mol": {"ωB97M-V": -11.7, "PBE0-D3(BJ)": -18.3, "r²SCAN-D4": -22.0, "LC-ωPBE-D3(BJ)": -21.0, "ωB97M-V in C-PCM": 2.3}, "energy_without_thermal_terms_by_ωB97M-V_kJ_per_mol": -92.6, "centre": "Si2", "centre's_charge": 1.78, "centre's_neighbours": [{"atoms": "Si2–N5", "group": "NH₂(Si), which leaves", "length_ang": 2.006, "bond_order": 0.41, "charge": -0.95, "hydrogen_bonds_accepted": 0}, {"atoms": "Si2–N1", "group": "NH₂", "length_ang": 1.705, "bond_order": 0.86, "charge": -1.03, "hydrogen_bonds_accepted": 0, "angle_from_the_leaving_atom": 90}, {"atoms": "Si2–N3", "group": "NH₃", "length_ang": 1.956, "bond_order": 0.45, "charge": -0.77, "hydrogen_bonds_accepted": 0, "angle_from_the_leaving_atom": 178}, {"atoms": "Si2–O4", "group": "OH", "length_ang": 1.657, "bond_order": 0.7, "charge": -0.95, "hydrogen_bonds_accepted": 0, "angle_from_the_leaving_atom": 91}, {"atoms": "Si2–O10", "group": "O(P)", "length_ang": 1.666, "bond_order": 0.67, "charge": -1.01, "hydrogen_bonds_accepted": 0, "angle_from_the_leaving_atom": 90}]}, {"point": "saddle 3", "what": "Between the two ends of its descents, Si2–N5 breaks.", "unstable_mode_per_cm": "24i", "that_mode_mostly_changes": ["Si2–N5"], "free_energy_at_25_C_kJ_per_mol": {"ωB97M-V": 1.6, "PBE0-D3(BJ)": -2.2, "r²SCAN-D4": -9.3, "LC-ωPBE-D3(BJ)": -1.7, "ωB97M-V in C-PCM": 12.8}, "energy_without_thermal_terms_by_ωB97M-V_kJ_per_mol": -67.5, "centre": "Si2", "centre's_charge": 1.85, "centre's_neighbours": [{"atoms": "Si2–N5", "group": "NH₂(Si), which leaves", "length_ang": 2.878, "bond_order": 0.08, "charge": -1.02, "hydrogen_bonds_accepted": 0}, {"atoms": "Si2–N1", "group": "NH₂", "length_ang": 1.684, "bond_order": 0.88, "charge": -1.04, "hydrogen_bonds_accepted": 0, "angle_from_the_leaving_atom": 79}, {"atoms": "Si2–N3", "group": "NH₃", "length_ang": 1.854, "bond_order": 0.53, "charge": -0.79, "hydrogen_bonds_accepted": 0, "angle_from_the_leaving_atom": 176}, {"atoms": "Si2–O4", "group": "OH", "length_ang": 1.616, "bond_order": 0.81, "charge": -0.93, "hydrogen_bonds_accepted": 0, "angle_from_the_leaving_atom": 82}, {"atoms": "Si2–O10", "group": "O(P)", "length_ang": 1.625, "bond_order": 0.74, "charge": -1.0, "hydrogen_bonds_accepted": 0, "angle_from_the_leaving_atom": 78}]}, {"point": "the products' complex", "molecules": "SiH₆PN₂O₅⁻ + SiH₅N + 3 H₂O", "free_energy_at_25_C_kJ_per_mol": {"ωB97M-V": -24.0, "PBE0-D3(BJ)": -30.3, "r²SCAN-D4": -33.1, "LC-ωPBE-D3(BJ)": -25.5, "ωB97M-V in C-PCM": -24.7}, "energy_without_thermal_terms_by_ωB97M-V_kJ_per_mol": -83.7, "centre": "Si2", "centre's_charge": 1.84, "centre's_neighbours": [{"atoms": "Si2–N5", "group": "NH₂(Si), which leaves", "length_ang": 4.48, "bond_order": 0, "charge": -1.02, "hydrogen_bonds_accepted": 1}, {"atoms": "Si2–N1", "group": "NH₂", "length_ang": 1.695, "bond_order": 0.84, "charge": -1.06, "hydrogen_bonds_accepted": 0}, {"atoms": "Si2–N3", "group": "NH₂", "length_ang": 1.725, "bond_order": 0.76, "charge": -1.03, "hydrogen_bonds_accepted": 1}, {"atoms": "Si2–O4", "group": "OH", "length_ang": 1.632, "bond_order": 0.79, "charge": -0.95, "hydrogen_bonds_accepted": 0}, {"atoms": "Si2–O7", "group": "O(P)", "length_ang": 1.664, "bond_order": 0.66, "charge": -1.0, "hydrogen_bonds_accepted": 0}]}], "barrier": {"at_25_C_kJ_per_mol": {"ωB97M-V": 40.2, "PBE0-D3(BJ)": 36.5, "r²SCAN-D4": 33.3, "LC-ωPBE-D3(BJ)": 40.4, "ωB97M-V in C-PCM": 49.9}, "range_over_the_methods_kJ_per_mol": 16.6, "that_range_as_percent_of_ωB97M-V's_barrier": 41, "by_ωB97M-V_it_runs": "from the separate reactants to saddle 1", "its_parts_by_ωB97M-V_kJ_per_mol": {"energy_in_a_vacuum": 63.7, "the_continuum": -89.1, "zero_point_energy": 12.0, "thermal_enthalpy": -1.6, "minus_T_times_entropy": 55.0}, "the_same_rise_by_the_structures'_B3LYP-D4_kJ_per_mol": 29.2}, "rates": [{"celsius": 25, "barrier_by_ωB97M-V_kJ_per_mol": 40.2, "log10_of_the_rate_per_second_with_1_mol_per_L_of_etchant": {"ωB97M-V": 5.8, "PBE0-D3(BJ)": 6.4, "r²SCAN-D4": 7.0, "LC-ωPBE-D3(BJ)": 5.7, "ωB97M-V in C-PCM": 4.0}, "log10_of_the_dilute_rate_constant_from_the_separate_reactants_by_ωB97M-V_L_per_mol_s": 5.8}, {"celsius": 80, "barrier_by_ωB97M-V_kJ_per_mol": 51.0, "log10_of_the_rate_per_second_with_1_mol_per_L_of_etchant": {"ωB97M-V": 5.3, "PBE0-D3(BJ)": 6.2, "r²SCAN-D4": 6.9, "LC-ωPBE-D3(BJ)": 6.1, "ωB97M-V in C-PCM": 3.9}}, {"celsius": 160, "barrier_by_ωB97M-V_kJ_per_mol": 67.1, "log10_of_the_rate_per_second_with_1_mol_per_L_of_etchant": {"ωB97M-V": 4.9, "PBE0-D3(BJ)": 5.6, "r²SCAN-D4": 6.2, "LC-ωPBE-D3(BJ)": 5.5, "ωB97M-V in C-PCM": 3.7}}], "other_minima": [{"point": "intermediate 3", "what": "an adduct", "molecules": "Si₂H₁₁PN₃O₅⁻ + 3 H₂O", "free_energy_at_25_C_kJ_per_mol": {"ωB97M-V": -33.2, "PBE0-D3(BJ)": -38.7, "r²SCAN-D4": -42.6, "LC-ωPBE-D3(BJ)": -42.1, "ωB97M-V in C-PCM": -18.9}, "energy_without_thermal_terms_by_ωB97M-V_kJ_per_mol": -109.2, "centre": "Si2", "centre's_charge": 1.79, "centre's_neighbours": [{"atoms": "Si2–N5", "group": "NH(Si), which leaves", "length_ang": 1.728, "bond_order": 0.79, "charge": -1.18, "hydrogen_bonds_accepted": 0}, {"atoms": "Si2–N1", "group": "NH₃", "length_ang": 1.96, "bond_order": 0.44, "charge": -0.77, "hydrogen_bonds_accepted": 0, "angle_from_the_leaving_atom": 91}, {"atoms": "Si2–N3", "group": "NH₃", "length_ang": 1.971, "bond_order": 0.45, "charge": -0.77, "hydrogen_bonds_accepted": 0, "angle_from_the_leaving_atom": 92}, {"atoms": "Si2–O4", "group": "OH", "length_ang": 1.657, "bond_order": 0.73, "charge": -0.95, "hydrogen_bonds_accepted": 0, "angle_from_the_leaving_atom": 120}, {"atoms": "Si2–O11", "group": "O(P)", "length_ang": 1.662, "bond_order": 0.67, "charge": -1.01, "hydrogen_bonds_accepted": 0, "angle_from_the_leaving_atom": 121}]}], "net_reaction": {"about": "That bond's reaction with the neutral reagent, between separate molecules in the continuum with no explicit water, each at 1 mol/L but for water, which is pure. The form of N[Si](N)(O)OP(=O)(O)O that is used has NH₃(Si) and O(P) in place of the named form's NH₂(Si) and OH(P), since none was found that is clearly lower by ωB97M-V. Against eight measured equilibria, ωB97M-V's net reactions are 28 kJ/mol (109%) too favourable for the four in which HF replaces a borate's OH, and 6 (47%) off on average for the rest.", "smiles": "N[Si](N)(O)N[SiH3] + O=P(O)(O)O >> N[SiH3] + N[Si](N)(O)OP(=O)(O)O", "free_energy_at_25_C_kJ_per_mol": {"ωB97M-V": -62.8, "PBE0-D3(BJ)": -65.2, "r²SCAN-D4": -69.1, "LC-ωPBE-D3(BJ)": -65.9, "CCSD(T)": -62.4, "ωB97M-V in C-PCM": -55.9}, "energy_without_thermal_terms_by_ωB97M-V_kJ_per_mol": -71.7}, "other_saddles_or_held_points": {"about": "These are the structures' own B3LYP-D4 energies, with no thermal terms, above the reactants' complex. None is on the paths above.", "list": [{"between": ["intermediate 3", "an adduct"], "is_a_saddle": true, "energy_kJ_per_mol": -11.0, "changing_bonds_ang": ["O–H 1.32", "O–H 1.13"]}, {"between": ["intermediate 3", "intermediate 1"], "is_a_saddle": true, "energy_kJ_per_mol": -2.1, "changing_bonds_ang": ["N–H 1.35", "O–H 1.17"]}, {"between": ["intermediate 1", "an adduct"], "is_a_saddle": true, "energy_kJ_per_mol": 30.2, "changing_bonds_ang": ["O–H 1.38", "O–H 1.17", "O–H 1.24", "O–H 1.09"]}, {"between": ["the reactants' complex", "an adduct"], "is_a_saddle": true, "energy_kJ_per_mol": 39.9, "changing_bonds_ang": ["Si–O 2.53"]}]}, "starts_in_the_search": 9925, "doubts": ["Some of these results are doubtful; see the notes after them."], "series": ["Si–NHSiH₃, with NH₂ or OH on the centre, in which what changes is the number of OH groups on the centre", "Si(NH₂)₂(OH)–NHSiH₃ with each etchant"], "structures_ang": {"the separate cluster": ["N -0.468 0.579 2.081", "Si -0.015 0.574 0.437", "N 1.290 1.677 0.331", "O -1.118 1.071 -0.710", "N 0.180 -1.072 -0.034", "Si -0.251 -1.839 -1.521", "H -0.494 1.441 2.620", "H -1.112 -0.114 2.453", "H 1.650 1.953 -0.581", "H 2.042 1.643 1.017", "H -1.260 2.024 -0.802", "H 0.674 -1.667 0.631", "H -1.722 -1.955 -1.709", "H 0.326 -3.207 -1.509", "H 0.279 -1.109 -2.703"], "the reactants' complex": ["N 0.118 2.759 -1.350", "Si -0.040 1.191 -0.747", "N 1.571 0.333 -0.561", "O -0.601 1.217 0.777", "N -0.905 0.243 -1.858", "Si -1.984 0.717 -3.130", "O 1.896 -2.036 3.443", "P 0.912 -1.431 2.476", "O -0.545 -1.993 2.930", "O 0.828 0.111 2.571", "O 1.121 -1.856 1.011", "O 2.881 1.609 1.701", "O -2.419 -0.998 1.186", "O -0.894 -2.490 -0.590", "H 0.329 3.542 -0.736", "H 0.381 2.953 -2.314", "H 2.033 0.142 -1.456", "H 2.229 0.879 0.031", "H -0.040 0.793 1.531", "H -0.918 -0.763 -1.646", "H -1.303 1.613 -4.099", "H -3.185 1.437 -2.631", "H -2.422 -0.517 -3.824", "H -1.279 -1.638 2.363", "H 1.448 -0.587 -0.041", "H 2.194 1.036 2.138", "H 3.733 1.236 1.971", "H -2.050 -1.571 0.475", "H -1.978 -0.137 1.038", "H -0.993 -3.448 -0.684", "H -0.118 -2.348 0.027"], "saddle 1": ["N 2.668 -0.154 -1.473", "Si 0.899 -0.014 -0.800", "N 1.282 0.717 0.733", "O 0.446 -1.532 -0.803", "N 0.221 1.024 -1.985", "Si -1.406 1.215 -2.545", "O -3.880 -0.651 0.572", "P -2.392 -0.746 0.718", "O -1.856 -2.057 -0.003", "O -2.105 -0.967 2.288", "O -1.547 0.413 0.229", "O 0.530 -0.965 2.781", "O 1.546 -3.070 1.133", "O -1.172 2.807 1.294", "H 3.137 0.747 -1.626", "H 3.273 -0.697 -0.844", "H 0.684 1.507 0.984", "H 2.254 0.997 0.873", "H -0.881 -1.885 -0.364", "H 0.870 1.711 -2.375", "H -1.305 1.710 -3.948", "H -2.129 -0.075 -2.572", "H -2.215 2.226 -1.818", "H 2.674 -0.647 -2.374", "H -1.131 -0.969 2.516", "H 0.813 -0.583 3.625", "H 0.858 -0.334 2.068", "H 1.178 -2.549 0.371", "H 1.291 -2.519 1.898", "H -1.388 1.918 0.897", "H -1.219 3.424 0.550"], "intermediate 1": ["N 1.723 -0.610 -2.309", "Si 0.429 0.352 -1.081", "N 1.796 0.656 -0.022", "O -0.308 -1.144 -0.948", "N 0.011 1.413 -2.389", "Si -1.186 2.654 -2.343", "O -2.791 1.963 1.169", "P -1.789 0.853 1.073", "O -2.327 -0.540 0.767", "O -1.009 0.818 2.475", "O -0.699 1.204 -0.006", "O -1.931 -2.797 2.129", "O 2.314 -1.673 1.381", "O 0.235 -1.415 3.138", "H 2.198 -1.372 -1.817", "H 1.233 -1.039 -3.099", "H 1.642 1.380 0.678", "H 2.709 0.810 -0.450", "H -1.106 -1.117 -0.368", "H 0.486 1.311 -3.283", "H -1.202 3.265 -3.703", "H -2.560 2.161 -2.072", "H -0.900 3.748 -1.379", "H 2.454 -0.010 -2.703", "H -0.466 -2.043 2.843", "H -2.148 -1.952 1.645", "H -2.638 -2.908 2.782", "H 3.175 -1.557 1.809", "H 1.001 -1.565 2.529", "H 2.153 -0.819 0.877", "H -0.500 -0.028 2.679"], "saddle 2": ["N -0.757 -2.009 0.388", "Si 0.008 -0.709 -0.460", "N 1.703 -1.759 -0.453", "O 0.119 -0.543 -2.122", "N -1.533 0.353 -0.499", "Si -2.647 0.285 -1.853", "O 2.268 2.326 -0.379", "P 1.046 1.997 0.451", "O -0.269 2.496 -0.252", "O 0.864 0.401 0.479", "O 1.112 2.463 1.889", "O -0.648 -1.267 3.218", "O 3.564 0.260 -1.505", "O -0.917 1.512 3.350", "H -1.772 -2.086 0.364", "H -0.338 -2.936 0.428", "H 1.984 -2.011 0.499", "H 1.672 -2.630 -0.993", "H 0.842 -0.971 -2.601", "H -2.037 0.293 0.392", "H -2.159 1.140 -2.958", "H -2.861 -1.095 -2.355", "H -3.955 0.814 -1.388", "H -0.662 -1.502 2.262", "H 2.464 -1.173 -0.841", "H -1.724 1.782 2.887", "H -0.749 -0.287 3.237", "H 3.441 0.347 -2.462", "H 3.079 1.039 -1.114", "H -0.964 1.574 -0.414", "H -0.172 1.895 2.806"], "intermediate 2": ["N -0.045 -2.725 1.156", "Si 0.296 -1.203 0.467", "N 2.147 -1.755 0.163", "O 0.074 -0.944 -1.155", "N -1.589 -0.625 0.843", "Si -2.814 -1.026 -0.397", "O 1.530 2.203 0.193", "P 0.730 1.696 1.403", "O -0.769 1.987 1.248", "O 0.869 0.074 1.372", "O 1.303 2.128 2.732", "O 0.236 1.578 -2.071", "O -1.955 2.908 -0.946", "O 3.490 0.672 -0.771", "H -0.941 -2.995 1.549", "H 0.641 -3.469 1.238", "H 2.228 -2.540 -0.489", "H 2.681 -0.964 -0.241", "H 0.097 -0.015 -1.517", "H -1.874 -0.959 1.770", "H -2.603 -2.411 -0.865", "H -4.150 -0.920 0.238", "H -2.708 -0.049 -1.496", "H -0.631 2.007 -1.898", "H 2.633 -2.029 1.023", "H 3.425 0.770 -1.732", "H 0.776 1.875 -1.287", "H -2.820 2.474 -0.983", "H -1.530 2.573 -0.104", "H -1.503 0.414 0.960", "H 2.777 1.269 -0.404"], "saddle 3": ["N 0.004 -2.773 0.971", "Si 0.619 -1.338 0.340", "N 2.398 -1.815 0.127", "O 0.178 -0.998 -1.177", "N -2.103 -0.574 0.880", "Si -3.204 -0.865 -0.416", "O 1.562 2.050 0.161", "P 0.799 1.583 1.409", "O -0.672 1.984 1.369", "O 0.806 -0.064 1.331", "O 1.501 1.903 2.706", "O 0.148 1.496 -2.031", "O -2.041 2.700 -0.785", "O 3.605 0.589 -0.691", "H -0.959 -2.861 1.278", "H 0.613 -3.473 1.389", "H 2.941 -0.985 -0.223", "H 2.847 -2.116 1.000", "H 0.119 -0.054 -1.517", "H -2.334 -0.984 1.785", "H -3.311 -2.332 -0.625", "H -4.592 -0.360 -0.193", "H -2.691 -0.222 -1.645", "H -0.714 1.908 -1.792", "H 2.531 -2.575 -0.552", "H 3.615 0.682 -1.655", "H 0.737 1.790 -1.280", "H -1.521 2.474 0.041", "H -1.994 3.664 -0.858", "H -1.750 0.380 1.029", "H 2.864 1.186 -0.377"], "the products' complex": ["N -3.254 -0.718 -1.578", "Si -1.713 -0.117 -1.205", "N -0.650 -0.713 -2.426", "O -1.878 1.498 -1.032", "N 2.173 1.700 0.084", "Si 3.271 1.856 1.420", "O -1.066 -0.664 0.227", "P 0.203 -1.463 0.791", "O 1.401 -1.148 -0.056", "O -0.208 -3.003 0.623", "O 0.279 -1.193 2.267", "O -0.568 -3.507 -1.988", "O -0.362 2.657 0.808", "O -0.713 1.162 3.123", "H -4.086 -0.334 -1.136", "H -3.387 -1.692 -1.839", "H 0.347 -0.562 -2.270", "H -0.882 -0.477 -3.391", "H -1.309 1.953 -0.341", "H 1.892 0.727 -0.117", "H 4.585 1.178 1.235", "H 3.531 3.300 1.647", "H 2.619 1.269 2.615", "H 2.454 2.156 -0.786", "H -0.304 -3.278 -0.335", "H 0.224 -3.866 -2.417", "H -0.604 -2.551 -2.267", "H -0.370 0.277 2.825", "H 0.556 2.373 0.543", "H -1.648 1.013 3.328", "H -0.531 2.166 1.648"], "intermediate 3": ["N 0.958 2.020 -1.093", "Si 0.597 0.504 0.095", "N 0.126 -1.042 1.222", "O -0.013 1.572 1.205", "N 2.273 0.086 0.116", "Si 3.219 -1.088 0.969", "O -1.750 -2.021 -1.936", "P -1.921 -0.664 -1.263", "O -2.644 0.365 -2.124", "O -2.509 -0.782 0.148", "O -0.407 -0.091 -1.088", "O -1.797 2.865 -1.717", "O -2.563 1.087 1.997", "O 0.190 -3.392 -0.651", "H 0.047 2.451 -1.336", "H 1.539 2.748 -0.667", "H 0.369 -1.944 0.782", "H 0.475 -1.031 2.184", "H -0.888 1.383 1.625", "H 2.867 0.684 -0.460", "H 2.914 -2.482 0.553", "H 4.645 -0.803 0.683", "H 2.993 -1.021 2.437", "H 1.405 1.754 -1.975", "H -0.519 -2.912 -1.166", "H -2.200 3.156 -0.886", "H -2.144 1.937 -1.857", "H -2.642 0.384 1.285", "H -2.709 0.621 2.834", "H -0.906 -1.058 1.262", "H 0.995 -3.283 -1.177"]}, "notes_on_the_results": {"doubts": ["For saddle 3: the surface is so flat that the vibrations don't confirm it as a saddle."]}, "run_times": ["search by a learned potential (OrbMol-v2) plus a model of solvation (31 atoms): 907 s on 32 vCPUs (AMD EPYC).", "convergence of saddles, with the descents to their ends, by B3LYP-D4 in C-PCM water, in PySCF, 8 runs (31 atoms): 812 to 1,426 s each on 16 vCPUs (AMD EPYC).", "relaxation of the lowest candidates by B3LYP-D4 in C-PCM water, in PySCF, 5 runs (31 atoms): 533 to 672 s each on 16 vCPUs (AMD EPYC).", "vibrations by B3LYP-D4 in C-PCM water, in PySCF, 8 runs (31 atoms): 725 to 1,155 s each on 32 vCPUs (AMD EPYC, Intel Xeon).", "search by a learned potential (OrbMol-v2) plus a model of solvation, 3 runs (15 to 16 atoms): 66 to 438 s each on 16 vCPUs (AMD EPYC).", "relaxation of the lowest candidates by B3LYP-D4 in C-PCM water, in PySCF, 4 runs (7 to 16 atoms): 19 to 199 s each on 4 vCPUs (AMD EPYC).", "vibrations by B3LYP-D4 in C-PCM water, in PySCF, 3 runs (15 to 16 atoms): 123 to 207 s each on 16 vCPUs (AMD EPYC).", "search by a learned potential (OrbMol-v2) plus a model of solvation, 2 runs (7 to 8 atoms): 22 to 161 s each on 4 vCPUs (AMD EPYC).", "vibrations by B3LYP-D4 in C-PCM water, in PySCF, 2 runs (7 to 8 atoms): 32 to 79 s each on 4 vCPUs (AMD EPYC).", "relaxation of the lowest candidates by B3LYP-D4 in C-PCM water, in PySCF (16 atoms): 210 s on 8 vCPUs (AMD EPYC).", "def2-TZVPD single points in PySCF, in four functionals in SMD water, and in ωB97M-V also in C-PCM and a vacuum, 8 runs (31 atoms): 686 to 985 s each on 8 vCPUs (AMD EPYC, Intel Xeon).", "def2-TZVPD single points in PySCF, in four functionals in SMD water, and in ωB97M-V also in C-PCM and a vacuum, 5 runs (7 to 16 atoms): 45 to 262 s each on 4 vCPUs (AMD EPYC)."]}